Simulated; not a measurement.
{"formula": "Ag2ZnO4", "space_group": "I4_1/a", "property": "electronic permittivity and Born charges", "method": {"name": "HSE06 perturbation theory, with the ions held, on the structure from r²SCAN", "program": "dft", "known_error": "In our tests of HSE06 on 19 crystals without moments, the electronic permittivity was typically 2% from the measured one, and at worst 35% too low."}, "notes": ["The indices and the reflectance, at normal incidence, hold well below the gap and above the vibrations, and the polarisability is by Clausius and Mossotti's relation. A single permittivity is a mean over directions, and the single index and the reflectance follow from the mean electronic permittivity. The principal indices are listed lowest first, and the birefringence is their spread.", "Tensors have x along a and y in the plane of a and b, and a Born tensor is that of the atom at its site's listed position, with a row for each direction of the field.", "The remaining notes are on the crystal's structure and ground state.", "The gap of an oxide of Zn, Cd, In or tetravalent Sn in r²SCAN is often half the real one."], "caution": "Some of these results are doubtful; see the notes after them.", "structure": {"origin_choice": 2, "cell": {"a": 5.584, "c": 10.382}, "sites": [["Ag", "8c", 0, 0, 0], ["Zn", "4b", 0, 0.25, 0.625], ["O", "16f", 0.1885, 0.0622, 0.8381]], "relaxed_in": "r²SCAN", "starting_structure": "a guess, made by putting other elements into a structure that a learned potential had relaxed, and scaling its cell"}, "values": {"electronic_permittivity": 8.28, "refractive_index": 2.88, "principal_refractive_indices": [2.701, 2.701, 3.2], "birefringence": 0.499, "reflectance_below_the_gap": 0.234, "electronic_polarisability_Å3_per_formula_unit": 13.7, "electronic_permittivity_tensor": [[7.29, 0, 0], [0, 7.29, 0], [0, 0, 10.2]], "born_charges_e": [{"site": "Ag", "mean": 2.3, "tensor": [[3.14, 0.52, -0.32], [0.39, 0.72, 0.43], [0.48, -0.24, 3.05]]}, {"site": "Zn", "mean": 2.67, "tensor": [[3.01, -0.24, 0], [0.24, 3.01, 0], [0, 0, 2.01]]}, {"site": "O", "mean": -1.82, "tensor": [[-1.61, 0.2, 0.88], [0.14, -1.83, -0.81], [0.71, -0.66, -2.03]]}]}, "ground_state": {"method": "r²SCAN", "program": "dft", "energy_above_hull_meV_per_atom": 115, "magnetic_order": "none"}, "notes_on_the_results": {"notes": ["Where the gap without exact exchange is narrow or closed, as it is here, HSE06's electronic permittivity can be far off.", "The structure's stability wasn't tested in HSE06. In r²SCAN a vibration at Γ is imaginary, at 34i cm⁻¹."]}, "run_times": {"this_property": ["HSE06 single point (14 atoms, 4×4×4 k-mesh): 22 s on 16 vCPUs (AMD EPYC).", "HSE06 DFPT permittivity and Born charges with their ground state (14 atoms, 4×4×4 k-mesh): 11 min on 16 vCPUs (AMD EPYC).", "Together these used 3.1 vCPU-hours."]}}